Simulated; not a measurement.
{"formula": "AgSeF6", "space_group": "P312", "property": "orbital make-up of the electronic states", "method": {"name": "r²SCAN, with Löwdin's projections of the states", "program": "our DFT code", "known_error": "In our tests on 61 crystals, our DFT code and VASP agreed within 0.05 eV on a centre and 1 point on a share nine times in ten, but another choice of orbitals often changes a share by 10 to 60% of itself, and typically moves a centre by 0.1 eV, or by 0.3 for an early metal's d and 0.7 for a metal's p."}, "notes": ["Our DFT code projects the states on free atoms' orbitals, made orthogonal by Löwdin's method, and our own script averages over energy, so counts and shares are approximate.", "A shell's centre is the mean energy of the middle 80% of its filled states, over all its element's atoms, and its marks are the means around their 10% and 90% points. Its count includes its share of the bonds, so a formally empty shell has one too.", "What a shell has below the lowest energy that is counted, as in the 2s bands of N, O and F, is left out, so its count can be short.", "Energies are from the Fermi level, and states are counted down to −12 eV. A shell may have gaps between its marks, so its centre is a mean and needn't be a level. Weight in a distant band can pull a mark far out, and the centre too.", "Densities of states are of both spins, and are converged to about 5%, except beside narrow peaks and in dips. Those at the Fermi level are averaged over about 0.1 eV, so beside a steep edge they take in its tail.", "The rest of the states lies in shells that aren't named, such as most elements' outer s, or in no orbital, as between the atoms. Most metals' empty p shells aren't projected on, so their neighbours' counts and shares take in part of that weight.", "These states are calculated without spin–orbit coupling, which would split Se 4p."], "caution": "The crystal's structure or ground state is in some doubt; see the notes after the results.", "structure": {"cell": {"a": 5.204, "c": 5.044}, "sites": [["Ag", "1a", 0, 0, 0], ["Se", "1d", "1/3", "2/3", 0.5], ["F", "6l", 0.0478, 0.3733, 0.2831]], "relaxed_in": "r²SCAN", "starting_structure": "a calculated one from the Alexandria database"}, "values": {"filled_shells": {"Ag 4d": {"electrons_per_atom": 9.7, "centre_eV": -1.74, "lower_mark_eV": -3.8, "upper_mark_eV": -1.0}, "Se 4p": {"electrons_per_atom": 1.5, "centre_eV": -7.99, "lower_mark_eV": -8.1, "upper_mark_eV": -6.8}, "F 2p": {"electrons_per_atom": 5.4, "centre_eV": -4.61, "lower_mark_eV": -7.2, "upper_mark_eV": -3.0}}, "states_at_the_fermi_level_per_eV_per_atom": 0.27, "mean_states_per_eV_per_atom_in_ranges_from_the_fermi_level": {"−1.5 to 0 eV": 0.36, "−0.3 to 0 eV": 0.27, "0 to 0.3 eV": 0.26, "0 to 1.5 eV": 0.083}, "shares_at_the_fermi_level_percent": {"F 2p": 54, "Ag 4d": 21, "the rest": 24}, "states_at_the_fermi_level_per_eV_per_atom_of_its_element": {"Ag 4d": 0.45, "Se 4p": 0.009, "F 2p": 0.2}}, "ground_state": {"method": "r²SCAN", "program": "our DFT code", "energy_above_hull_meV_per_atom": 86, "magnetic_order": "none"}, "notes_on_the_results": {"notes": ["Within 1.5 eV of the Fermi level the density of states, per eV and atom and averaged over about 0.1 eV, is highest (0.96) at −1.05 eV. It stays above half of that from −1.23 to −0.93 eV. Within 1.5 eV of the Fermi level it is lowest (0.000) at the upper end of that range.", "The remaining notes are on the crystal's structure and ground state.", "In our runs, under 1% of the halogen-rich crystals that began from a measured structure were metals without moments. So the real crystal may distort, split its valences or take moments, and have a gap, though HSE06 seldom opened one in such a metal's own structure."]}, "run_times": {"this_property": ["Our DFT code, r²SCAN single point with density of states (8 atoms, 448 k-points, 2,925-point k-mesh for the density of states): 17 s on 16 vCPUs (AMD EPYC)."]}}